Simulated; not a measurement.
{"formula": "AgGa2AsSe2", "space_group": "I-4m2", "property": "point defect", "of": {"defect": "Sr on Ag's site"}, "method": {"name": "r²SCAN+rVV10 supercell at one k-point, searched from several starting structures in PBEsol, corrected for its size, and set against HSE06's band edges", "program": "VASP 6.6.1, with our DFT code for the band edges and the permittivity, and pydefect 0.10.1 for the correction", "known_error": "Twenty donors' levels were 0.15 eV from measured ones on average, but the seven deeper than 0.1 eV were 0.4 off and the worst 1.4; formation energies were 0.5 eV off for Schottky and Frenkel pairs, nearly all in halides, and a like calculation of neutral oxygen vacancies was 0.8 eV off."}, "notes": ["Charges from +1 to −1 were calculated, in a supercell of 54 atoms whose images lie 11.9 Å apart. There, at one mean-value k-point, away from Γ, VASP relaxed eleven defect structures with PBEsol, and then, with r²SCAN+rVV10, the best at each charge that the defect held. A relaxation stops, often at its first step in the second functional, once it is predicted to gain under 4 meV more in the first or 8 meV in the second, and that gain is counted. One that runs out of steps may have up to 50 meV left. The size correction (after Kumagai and Oba) uses a static permittivity of 9.8 to 11.4 by axis, from our DFT code's perturbation theory with r²SCAN. That functional gives this crystal a direct gap of only 0.40 eV, so the permittivity is a rough one, from a coarse k-mesh that avoids the points of high symmetry.", "Only the nearest neighbours are listed, so longer bonds may be left out.", "The remaining notes are on the crystal's structure and ground state.", "r²SCAN+rVV10 puts Cu's and Ag's filled d levels too high, so such a compound's gap is typically 0.6 to 1.1 eV too narrow, and can close."], "caution": "Some of these results are doubtful; see the notes after them.", "values": {"host_band_gap_eV": 0.92, "stable_charges": [1, 0], "transition_levels": [{"charges": "+1/0", "above_valence_band_eV": 0.9, "below_conduction_band_eV": 0.01, "kind": "shallow donor"}], "formation_energy_with_fermi_level_at_valence_band_top_eV": {"+1": 1.2, "0": 2.1}, "formation_energy_with_fermi_level_in_mid_gap_eV": 1.65, "growth_for_these_energies": {"favours_the_defect": "most", "chemical_potentials_from_elements_at_0_K_eV": {"Sr": -4.49, "Ag": 0.0}, "in_equilibrium_with": ["the phases into which the crystal would decompose, in its place", "elemental Ag", "solid AgGaSe₂ from the Materials Project", "solid SrGa₂Se₄ from the Materials Project"]}}, "structure": {"cell": {"a": 3.963, "c": 18.236}, "sites": [["Ag", "2a", 0, 0, 0], ["Ga", "4e", 0, 0, 0.3273], ["As", "2c", 0, 0.5, 0.25], ["Se", "4f", 0, 0.5, 0.5946]], "relaxed_in": "r²SCAN+rVV10", "starting_structure": "a calculated one, made by putting other elements into a structure from the Materials Project or the Crystallography Open Database and relaxing it with the learned potential PET-OMat"}, "ground_state": {"method": "r²SCAN+rVV10", "program": "our DFT code", "energy_above_hull_meV_per_atom": 24, "magnetic_order": "none"}, "notes_on_the_results": {"notes": ["Aligned by the mean electrostatic potential, HSE06's valence-band top lies 0.29 eV below r²SCAN+rVV10's, and its conduction-band bottom 0.28 eV above r²SCAN+rVV10's, whose gap is 0.34 eV with the supercell's settings. Unless it is said below, a deep level stays put while those edges move, so its depth changes by that edge's shift.", "The level (+1/0) is shallow: no deeper state of its electron was found by a search that began in PBEsol, and a hydrogen-like model with a calculated band mass of 0.095 free-electron masses binds it by roughly 0.011 eV.", "At a charge of +1, it has 4 Se at 2.87 Å, where Ag had 4 Se at 2.63 Å.", "These energies put the crystal 24 meV per atom above its competing phases of other formulas, which is within the functional's error, so it is taken as level with them, which narrows the chemical potentials' range or fixes them.", "At a charge of −1 the extra electrons spread widely from each of the search's usual starting structures that settled in PBEsol, whose conduction band lies too low. So four distorted starting structures were relaxed again at a k-point where that band lies 0.75 eV higher. The lowest structure that kept those electrons localised was relaxed in r²SCAN+rVV10 at the usual k-point, and kept them there too.", "With the Fermi level at the valence-band top, the formation energy is 3.99 eV at a charge of −1. By these runs that charge is never stable, and in a larger cell the defect may not keep it."]}, "run_times": {"this_property": ["Our DFT code, r²SCAN single point, 2 runs (6 atoms): 11 s (256 k-points) and 16 s (64 k-points) on 4 vCPUs.", "Our DFT code, r²SCAN single point with band energies, 4 runs (6 atoms): from 9 s (243 k-points, bands at 3 k-points) to 15 s (243 k-points, bands at 87 k-points) on 4 vCPUs, summing to 43 s.", "Our DFT code, HSE06 single point, 2 runs (6 atoms, 147 k-points): 32 to 40 s each on 16 vCPUs (AMD EPYC).", "Our DFT code, r²SCAN DFPT permittivity and Born charges with their ground state (6 atoms, 64 k-points): 4.3 min on 4 vCPUs (AMD EPYC).", "Our DFT code, r²SCAN DFPT Γ-point phonons with their ground state (6 atoms, 64 k-points): 12 min on 4 vCPUs (AMD EPYC).", "pydefect, finite-size charge corrections, 11 runs: 2 to 3 s each on 4 vCPUs (AMD EPYC), summing to 31 s.", "Its runs, timed or not, include those on the perfect crystal, and any on an element, but not those behind its hull of competing phases."]}}